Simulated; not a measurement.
{"formula": "GdV6Sn6", "space_group": "P6/mmm", "property": "Bader charges", "method": {"name": "r²SCAN, with Bader's analysis of the density", "program": "our DFT code", "known_error": "In our tests on over 100 crystals, our DFT code's and VASP's mean charges of an element differed by 0.01 e in the median, and by about 0.3 e at most, in perchlorates, where our DFT code's match a calculation with all the electrons."}, "notes": ["Sites are numbered by element in the order of the structure's list, and are given only where an element's atoms differ by 0.05 e or more.", "A Bader charge is not an oxidation state: in a salt it's usually smaller, and in an alloy it also counts how the atoms share the space.", "Our own script averages the atoms' charges, and gives any maximum of the density on a bond between two like atoms of a non-metal or metalloid to those atoms.", "Electrons between the atoms, as in an electride, count as an atom's unless the density has a maximum there.", "The values leave out spin–orbit coupling.", "The remaining notes are on the crystal's structure and ground state.", "r²SCAN can give a metal moments that are too large, or that the real one lacks, and can choose the wrong order.", "r²SCAN's large moments on V made several metals' volumes over 5% too large in our tests."], "caution": "The crystal's structure or ground state is in some doubt; see the notes after the results.", "values": {"mean_charges_e": {"Gd": 1.41, "V": 0.55, "Sn": -0.79}, "charges_of_unlike_sites_e": {"Sn1": -1.08, "Sn2": -0.52, "Sn3": -0.77}, "mean_basin_volumes_Å3": {"Gd": 17.9, "V": 13.5, "Sn": 25.1}}, "structure": {"cell": {"a": 5.578, "c": 9.249}, "sites": [["Gd", "1a", 0, 0, 0], ["V", "6i", 0.5, 0, 0.2479], ["Sn", "2c", "1/3", "2/3", 0], ["Sn", "2d", "1/3", "2/3", 0.5], ["Sn", "2e", 0, 0, 0.3356]], "relaxed_in": "r²SCAN", "starting_structure": "a calculated one from the Open Quantum Materials Database"}, "ground_state": {"method": "r²SCAN", "program": "our DFT code", "energy_above_hull_meV_per_atom": 0, "magnetic_order": "ferrimagnetic"}, "notes_on_the_results": {"notes": ["The remaining notes are on the crystal's structure and ground state.", "In its magnetic order, a distortion strains the crystal by up to 0.6%, which is averaged out in the structure that is given."]}, "run_times": {"this_property": ["Our DFT code, r²SCAN single point with Bader charges (13 atoms, 360 k-points, spin-polarised): 80 s on 16 vCPUs (AMD EPYC)."]}}